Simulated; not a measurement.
{"formula": "HfGeS", "space_group": "P4/nmm", "property": "Seebeck coefficient against doping and temperature", "of": {"carriers": "holes"}, "method": {"name": "Boltzmann equation at a constant relaxation time, on r²SCAN's bands with spin–orbit coupling", "program": "The DFT code and BoltzTraP2 26.3.1", "known_error": "In our tests on six undoped semimetals at 300 K, it had the wrong sign in four, and missed the measured coefficients by 9 to 177 μV/K. In later tests with the DFT code on ScAs and WSi₂, whose bands overlap by over 1 eV, it had the right signs, and missed their small coefficients by up to 7 μV/K. Our only test on a doped crystal whose bands overlap by over 0.1 eV in r²SCAN was Cu₃SbSe₄, which is really a semiconductor, and there it missed measured coefficients by up to 340 μV/K."}, "notes": ["BoltzTraP2 interpolated the bands from 699 k-points that symmetry leaves distinct, and misses further points near the edges by about 13 meV.", "Each mass is that of one parabolic band with as many holes and the same conductivity or Seebeck coefficient. Those are of the holes alone, and count the undoped crystal's own among them.", "While one sign of carrier conducts, the coefficient depends on how the relaxation time changes with energy, and not on its length. The second set of values has scattering in proportion to the density of states, which in doped crystals missed measurements by more, nearly always falling short, and sometimes had the wrong sign. Among undoped semimetals it had the measured sign in CoSi, NbP, NbAs, TaAs and ScAs, but on r²SCAN's bands not in Fe₂VAl.", "Doping only moves the Fermi level in the static crystal's bands, which is crude at 10²¹ per cm³. Phonon drag and polarons are left out, and whether the crystal can be so doped or so heated isn't calculated."], "caution": "Some of these results are doubtful; see the notes after them.", "values": {"seebeck_coefficient_microvolt_per_K": null}, "structure": {"origin_choice": 2, "cell": {"a": 3.617, "c": 7.965}, "sites": [["Hf", "2c", 0.25, 0.25, 0.2731], ["Ge", "2a", 0.75, 0.25, 0], ["S", "2c", 0.25, 0.25, 0.6201]], "relaxed_in": "r²SCAN", "starting_structure": "a measured one from the Crystallography Open Database"}, "ground_state": {"method": "r²SCAN", "program": "dft", "energy_above_hull_meV_per_atom": 0, "magnetic_order": "none"}, "notes_on_the_results": {"notes": ["The interpolation misses further points near the edges by about 13 meV, which is more than our check allows. So the figures are only a guide, and aren't counted as this crystal's values.", "The undoped crystal's own electrons and holes change the coefficient by 10 μV/K or more up to 10²⁰ per cm³ at 300 K, up to 10²¹ at 600 K and up to 10²¹ at 900 K, and the second set's often at heavier doping and lower temperature too. Those values hang on the overlap, and on giving electrons and holes the same relaxation time. r²SCAN can close a real gap.", "The bands have an overlap of 0.42 eV, against an overlap of 0.47 eV without spin–orbit coupling. A narrow gap or an overlap can change much with the method, and these results with it.", "Within 0.3 eV of their top, the valence bands have maxima at a point near k = (0.41, 0, 0.5) (4 valleys) and at a point near k = (0.3, 0.11, 0) (8 valleys, 0.23 eV lower). Here k is in the reciprocal axes of the conventional cell. Valleys with a barrier of under 15 meV between them count as one.", "If the real crystal has a gap, even HSE06 may leave it too narrow or closed, since the structure was relaxed without one, which can move the bonds that set it.", "The undoped values hang on the overlap, and the coefficient above all on the assumption that electrons and holes have the same relaxation time.", "The values without an axis are for grains of all orientations side by side. It can conduct under 5% as well along c as it does at best, so the coefficient there is of little use, and a few carriers of the other sign can set it.", "The highest power factor is sought among the dopings of 10¹⁷ to 10²¹ per cm³ that give the coefficient the carriers' own sign, and leave the Fermi level within 0.5 eV of the overlap. At 900 K it is still rising at one of those limits. At 300, 600 and 900 K its coefficient is under 100 μV/K in size, so the carriers' own conduction of heat would leave a poor thermoelectric."]}, "run_times": {"this_property": ["r²SCAN+SOC single point with band energies, 4 runs (6 atoms, 486 k-points): from 14 s (bands at 50 k-points) to 30 s (bands at 262 k-points) on 16 vCPUs (AMD EPYC), summing to 87 s.", "BoltzTraP2, band interpolation and Boltzmann transport (6 atoms, 7 bands, 699 irreducible k-points): 31 s on 4 vCPUs (Intel Xeon).", "BoltzTraP2, band interpolation and search for valleys (6 atoms, 7 bands, 699 irreducible k-points): 28 s on 4 vCPUs (Intel Xeon).", "Together these used 27 vCPU-minutes."]}}